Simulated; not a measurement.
{"formula": "CsRb2GaO3", "space_group": "C2/m", "property": "band gap", "method": {"name": "HSE06, without phonons or spin–orbit coupling, but for the values that name the coupling", "program": "dft", "known_error": "In our tests on crystals other than halides to which it gave 4 to 6 eV, HSE06 missed 14 measured band gaps by 0.4 eV on average, nearly always too narrow, and 28 edges of absorption by as much, either way."}, "structure": {"cell": {"a": 7.437, "b": 11.837, "c": 6.921, "beta": 103.51}, "sites": [["Cs", "4g", 0, 0.193, 0], ["Rb", "4h", 0, 0.2579, 0.5], ["Rb", "4i", 0.3762, 0, 0.1595], ["Ga", "4i", 0.1662, 0, 0.6413], ["O", "4i", 0.0928, 0, 0.3549], ["O", "8j", 0.2116, 0.3722, 0.2474]], "relaxed_in": "r²SCAN", "starting_structure": "a calculated one, made by putting other elements into a structure from the Materials Project or the Crystallography Open Database and relaxing it with the learned potential PET-OMat"}, "values": {"band_gap_eV": 4.13, "gap_type": "direct", "valence_top_at": "Γ", "conduction_bottom_at": "Γ", "least_direct_gap_eV": 4.13, "band_gap_with_spin_orbit_eV": 4.13}, "ground_state": {"method": "r²SCAN", "program": "dft", "energy_above_hull_meV_per_atom": 0, "band_gap_eV": 3.24, "magnetic_order": "none"}, "notes_on_the_results": {"notes": ["Spin–orbit coupling doesn't change the gap in r²SCAN on this structure, and so is taken not to change HSE06's."]}, "run_times": {"this_property": ["HSE06 single point with band energies (14 atoms, 3×3×3 k-mesh, bands at 5 k-points): 24 s on 16 vCPUs (Intel Xeon).", "r²SCAN+SOC single point with band energies (14 atoms, 30 k-points, with a search for the band edges over many further k-points): 30 s on 16 vCPUs (Intel Xeon).", "Together these used 14 vCPU-minutes.", "Of these, the runs added for a study of the band edges with spin–orbit coupling (methods run: r²SCAN+SOC) used 8.0 vCPU-minutes.", "A calculation may also rest on runs that weren't added for it."]}}